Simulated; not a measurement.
{"formula": "SrV2O6", "space_group": "C2/c", "property": "Seebeck coefficient against doping and temperature", "of": {"carriers": "electrons"}, "method": {"name": "Boltzmann equation at a constant relaxation time, on HSE06's bands with spin–orbit coupling, as our own script fitted them to its levels and r²SCAN's", "program": "The DFT code and BoltzTraP2 26.3.1", "known_error": "In our only tests with gaps over 1 eV in r²SCAN, on three oxides and TiCoSb, whose gaps reach 2.2 eV, it fell short of all 14 measured coefficients, typically by a third."}, "notes": ["BoltzTraP2 interpolated the bands from 131 k-points that symmetry leaves distinct, and misses further points near the edges by about 3 meV.", "Each mass is that of one parabolic band with as many electrons and the same conductivity or Seebeck coefficient.", "The values without an axis are for grains of all orientations side by side. In so low a symmetry the axes are the conductivity's principal ones, which are found anew at each doping and temperature.", "While one sign of carrier conducts, the coefficient depends on how the relaxation time changes with energy, and not on its length. The second set of values has scattering in proportion to the density of states, which in doped crystals missed measurements by more, nearly always falling short, and sometimes had the wrong sign.", "Doping only moves the Fermi level in the static crystal's bands, which is crude at 10²¹ per cm³. Phonon drag and polarons are left out, and whether the crystal can be so doped or so heated isn't calculated.", "The remaining notes are on the crystal's structure and ground state.", "In our tests on thirteen oxides of pentavalent V, the gap in r²SCAN was from 13% narrower than the measured one to 30% wider, and more often wider."], "caution": "Some of these results are doubtful; see the notes after them.", "structure": {"cell": {"a": 10.845, "b": 10.483, "c": 5.916, "beta": 109.01}, "sites": [["Sr", "4e", 0, 0.1231, 0.25], ["V", "8f", 0.2013, 0.4263, 0.2308], ["O", "8f", 0.1366, 0.0597, 0.6651], ["O", "8f", 0.1408, 0.4942, 0.45], ["O", "8f", 0.1598, 0.2757, 0.2019]], "relaxed_in": "r²SCAN", "starting_structure": "a calculated one from the Alexandria database"}, "values": {"net_doping_per_cm3": [1e+18, 1e+19, 1e+20, 1e+21], "seebeck_coefficient_microvolt_per_K": {"300 K": [-698, -500, -306, -136], "600 K": [-797, -599, -402, -212], "900 K": [-837, -638, -440, -244]}, "seebeck_coefficient_with_scattering_by_density_of_states_microvolt_per_K": {"300 K": [-622, -424, -231, -72], "600 K": [-730, -532, -335, -153], "900 K": [-789, -590, -393, -202]}, "seebeck_coefficient_by_axis_microvolt_per_K": {"best conducting": {"300 K": [-717, -519, -325, -157], "600 K": [-817, -619, -421, -229], "900 K": [-850, -652, -453, -255]}, "second": {"300 K": [-665, -466, -270, -81], "600 K": [-734, -536, -338, -142], "900 K": [-773, -575, -377, -179]}, "third": {"300 K": [-666, -468, -272, -91], "600 K": [-746, -548, -350, -158], "900 K": [-793, -595, -397, -202]}}, "conductivity_over_relaxation_time_1e18_per_ohm_m_s": {"300 K": [0.0088, 0.088, 0.86, 7.3], "600 K": [0.0064, 0.064, 0.64, 5.9], "900 K": [0.0051, 0.051, 0.51, 4.8]}, "conductivity_over_relaxation_time_by_axis_1e18_per_ohm_m_s": {"best conducting": {"300 K": [0.017, 0.17, 1.7, 16], "600 K": [0.014, 0.14, 1.4, 14], "900 K": [0.012, 0.12, 1.2, 12]}, "second": {"300 K": [0.0069, 0.069, 0.66, 4.6], "600 K": [0.0034, 0.034, 0.33, 2.6], "900 K": [0.002, 0.02, 0.19, 1.6]}, "third": {"300 K": [0.0028, 0.028, 0.26, 1.9], "600 K": [0.0014, 0.014, 0.14, 1.1], "900 K": [0.0009, 0.009, 0.089, 0.77]}}, "fermi_level_above_the_conduction_band_bottom_eV": {"300 K": [-0.15, -0.09, -0.02, 0.06], "600 K": [-0.36, -0.24, -0.12, 0.01], "900 K": [-0.59, -0.41, -0.23, -0.05]}, "conductivity_mass_in_electron_masses": {"300 K": [3.2, 3.2, 3.3, 3.8], "600 K": [4.4, 4.4, 4.4, 4.8], "900 K": [5.5, 5.5, 5.6, 5.9]}, "seebeck_mass_in_electron_masses": {"300 K": [4.9, 4.9, 4.9, 5.3], "600 K": [5.3, 5.3, 5.3, 5.3], "900 K": [4.8, 4.8, 4.7, 4.6]}, "highest_power_factor_over_relaxation_time_1e10_W_per_m_K2_s": {"300 K": 14, "600 K": 26, "900 K": 29}, "doping_at_that_power_factor_per_cm3": {"300 K": 8e+20, "600 K": 1e+21, "900 K": 1e+21}, "seebeck_coefficient_at_that_power_factor_microvolt_per_K": {"300 K": -148, "600 K": -212, "900 K": -244}, "gap_of_these_bands_eV": 4.79}, "ground_state": {"method": "r²SCAN", "program": "dft", "energy_above_hull_meV_per_atom": 22, "magnetic_order": "none"}, "notes_on_the_results": {"notes": ["The bands are r²SCAN's, corrected by a fit to HSE06's own levels at 36 k-points. Near the edges the fit misses a point that is left out of it by about 7 meV, on average.", "The bands have a gap of 4.79 eV, against a gap of 3.63 eV in r²SCAN with spin–orbit coupling.", "Within 0.3 eV of their bottom, the conduction bands have minima at a point near k = (0.25, 0, −0.54) (2 valleys), at the zone-boundary point k = (0.5, 0.5, −0.5) (one valley, 0.15 eV higher) and at the zone-boundary point k = (0.5, 0.5, −0.5) (one valley, 0.18 eV higher). Here k is in the reciprocal axes of the conventional cell. Valleys with a barrier of under 15 meV between them count as one.", "The highest power factor is sought among the dopings of 10¹⁷ to 10²¹ per cm³ that give the coefficient the carriers' own sign, and leave the Fermi level within 0.5 eV of the gap. At 600 and 900 K it is still rising at one of those limits.", "The remaining notes are on the crystal's structure and ground state.", "The crystal lies 22 meV per atom above another structure of this formula, a measured one (COD 1540209) in space group Pnma."]}, "run_times": {"this_property": ["r²SCAN+SOC single point with band energies, 6 runs (18 atoms, 36 k-points): from 19 s (bands at 5 k-points) to 59 s (bands at 54 k-points) on 16 vCPUs (Intel Xeon), summing to 3.9 min.", "Gaussian-process model of a hybrid's correction to the bands, 3 runs: 2 s each on 4 vCPUs (AMD EPYC), summing to 6 s.", "HSE06+SOC single point with band energies, 2 runs (18 atoms, 12 k-points, light settings): 4.1 min (bands at 12 k-points) and 5.4 min (bands at 18 k-points) on 16 vCPUs (Intel Xeon).", "BoltzTraP2, band interpolation and Boltzmann transport (18 atoms, 20 bands, 131 irreducible k-points): 9 s on 4 vCPUs (AMD EPYC).", "BoltzTraP2, band interpolation and search for valleys (18 atoms, 20 bands, 131 irreducible k-points): 4 s on 4 vCPUs (AMD EPYC).", "Together these used 3.6 vCPU-hours."]}}